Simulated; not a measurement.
{"formula": "CsK2AlO3", "space_group": "C2/m", "property": "orbital make-up of the electronic states", "method": {"name": "r²SCAN, with Löwdin's projections of the states", "program": "our DFT code", "known_error": "In our tests on 61 crystals, our DFT code and VASP agreed within 0.05 eV on a centre and 1 point on a share nine times in ten, but another choice of orbitals often changes a share by 10 to 60% of itself, and typically moves a centre by 0.1 eV, or by 0.3 for an early metal's d and 0.7 for a metal's p."}, "notes": ["Our DFT code projects the states on free atoms' orbitals, made orthogonal by Löwdin's method, and our own script averages over energy, so counts and shares are approximate.", "A shell's centre is the mean energy of the middle 80% of its filled states, over all its element's atoms, and its marks are the means around their 10% and 90% points. Its count includes its share of the bonds, so a formally empty shell has one too.", "What a shell has below the lowest energy that is counted, as in the 2s bands of N, O and F, is left out, so its count can be short.", "Energies are from the valence-band top, and states are counted down to −12 eV, or −17 for Cs 5p and K 3p. A shell may have gaps between its marks, so its centre is a mean and needn't be a level. Weight in a distant band can pull a mark far out, and the centre too.", "The shares of the highest filled and the lowest empty state are means over any states that are degenerate with them. Those within 0.3 eV can differ, since a flatter band nearby can outweigh that state.", "The empty d shell of Cs isn't projected on, so the other atoms' shares take in part of that weight.", "These states are calculated without spin–orbit coupling, which would split Cs 5p.", "The remaining notes are on the crystal's structure and ground state.", "The gap in r²SCAN is typically 20 to 30% too narrow, by our tests."], "caution": "Some of these results are doubtful; see the notes after them.", "structure": {"cell": {"a": 6.838, "b": 11.49, "c": 6.929, "beta": 104.22}, "sites": [["Cs", "4g", 0, 0.2103, 0], ["K", "4h", 0, 0.2859, 0.5], ["K", "4i", 0.1371, 0, 0.3641], ["Al", "4i", 0.3584, 0, 0.8353], ["O", "4i", 0.3653, 0, 0.1021], ["O", "8j", 0.2446, 0.1242, 0.7066]], "relaxed_in": "r²SCAN", "starting_structure": "a calculated one, made by putting other elements into a structure from the Materials Project or the Crystallography Open Database and relaxing it with the learned potential PET-OMat"}, "values": {"filled_shells": {"Cs 5p": {"electrons_per_atom": 5.9, "centre_eV": -7.8, "lower_mark_eV": -8.5, "upper_mark_eV": -7.0}, "K 3p": {"electrons_per_atom": 6.0, "centre_eV": -12.88, "lower_mark_eV": -13.3, "upper_mark_eV": -12.6}, "Al 3p": {"electrons_per_atom": 0.7, "centre_eV": -2.28, "lower_mark_eV": -4.5, "upper_mark_eV": -1.0}, "O 2p": {"electrons_per_atom": 5.3, "centre_eV": -1.27, "lower_mark_eV": -3.3, "upper_mark_eV": -0.2}}, "shares_within_0.3_eV_of_the_valence_band_top_percent": {"O 2p": 94, "the rest": 5}, "shares_within_0.3_eV_of_the_conduction_band_bottom_percent": {"O 2p": 3, "Al 3p": 1, "the rest": 96}, "shares_of_the_highest_filled_state_percent": {"O 2p": 95, "the rest": 5}, "shares_of_the_lowest_empty_state_percent": {"O 2p": 1, "Al 3p": 1, "the rest": 99}}, "ground_state": {"method": "r²SCAN", "program": "our DFT code", "energy_above_hull_meV_per_atom": 3, "magnetic_order": "none"}, "notes_on_the_results": {"notes": ["The highest energy at which Cs 5p holds most of the states is −6.72 eV, and the next band begins 2.80 eV above that. The highest energy at which K 3p holds most of the states is −12.47 eV, and the next band begins 3.65 eV above that.", "The rest of the states lies in shells that aren't named, such as most elements' outer s, or in no orbital, as between the atoms. At the conduction-band bottom it is so large that the named shells are a poor description. Most metals' empty p shells aren't projected on, so their neighbours' counts and shares take in part of that weight."]}, "run_times": {"this_property": ["Our DFT code, r²SCAN single point with density of states (14 atoms, 100 k-points, 900-point k-mesh for the density of states): 20 s on 16 vCPUs (AMD EPYC)."]}}